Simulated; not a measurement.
{"film": "amorphous In–Ga–Zn oxide (In:Ga:Zn = 1:1:4)", "defect": "one added H", "method": "Plane-wave PAW DFT in VASP 6.6.1, with the potentials In_d, Ga_d_GW, Zn, O and H, at 450 eV, in a periodic amorphous cell of about 72 metal atoms, made self-consistent at the one k-point (¼, ¼, ¼). Each run begins with a rough one in PBEsol, which in a charged cell gives a BRMIX warning, as it starts from neutral atoms. Every run is a single point at a structure that r²SCAN relaxed in our DFT code, in a cell that a learned potential had quenched. A defect's structure is a minimum from a search about one site. It needn't be the lowest there, nor its charge the stable one. The cell has one defect for about 100 O, and a uniform background cancels any charge. Its O are matched to the perfect film's by the least movement, which also names any vacant site, and a distance from the defect is from the nearest of that site and its H. r²SCAN and LAK are meta-GGAs, and HSE06 is a screened hybrid. A shift is a core electron's binding energy, as XPS sees it, less its element's mean in the perfect cell. An initial-state shift has no hole, and is that of the depth of r²SCAN's 1s level, for the metals too. A shift with the hole comes from the cost in total energy of taking an electron from one atom's O 1s, In 3d, Ga 2p or Zn 2p shell and out of the cell, while the valence electrons relax, without spin, and the atoms and the other core electrons are held. That cost less the 1s level's depth is set against its mean over eight O, or two atoms of that metal, drawn at random from the perfect cell, and the difference is added to the initial-state shift. A defect's cell is aligned with the perfect one on the levels of the half of the atoms that lie furthest from the defect. The atoms described are any hydroxyl's O, the nearest metal to any H on metal and, where electrons are trapped, the nearby metal or pair of metals whose spheres gain most s electrons in r²SCAN. Beside an H, those must also match the metals that hold the electrons in our DFT code. If that leaves no O or no metal, the most changed one is added, which is that within 4 Å whose 1s level the defect moves most, up or down. In, Ga and Zn count as bonded to O within 2.65, 2.35 and 2.5 Å, and to H within 2.45, 2.2 and 2.25, and H to O within 1.3.", "film's_making": "The film is modelled by 6 cubic, periodic and stoichiometric cells of 156 atoms, with no surface and no hydrogen of their own. A learned potential cooled each from a melt, at 10 K/ps from 1,900 to 700 K, at no pressure. 2 more of this film's cells were dropped for beginning to crystallise. r²SCAN relaxed the cells to zero pressure, though a cube keeps a shear stress of about 1 GPa, and aged them: it put a vacancy (neutral, and +2) or a proton at each O, or a hydride beside each metal atom, relaxed, undid that and relaxed again, and kept any form that was over 0.04 eV lower with no O–O or metal–metal bond. A wider search can still find lower ones. A sputtered or ALD film isn't made so, and its structure may differ.", "known_errors": "An initial-state shift can have the wrong sign beside a defect: in our first 450 or so defects, r²SCAN's hole added 0.4 to 1.0 eV at a hydroxyl, and took 0.3 to 1.0 eV from a metal with trapped electrons, 0.2 ± 0.1 from a hydride's metal and 0.1 ± 0.2 from an O beside a vacancy. Beside a charged defect that was alone, with no free carriers, the shifts would be roughly 0.2 eV higher for each positive charge and lower for each negative one, which can be 100% of them, and that isn't added. The few drawn atoms leave the zero of the shifts with a hole unsure by about 0.04 eV, or 8% of a shift of 0.5 eV. In five defects' cells, a cutoff of 600 eV or four k-points moved r²SCAN's shifts by at most 0.01 eV, or 2% of their mean size. Between gases, such shifts were within about 5% of those of PySCF with all electrons, though each metal had only two or three gases. No larger cell was tried, and no second code has repeated a film.", "lab_check": "Against hydroxyls' measured O 1s shifts in eight crystalline hydroxides and oxyhydroxides, r²SCAN's were 14% (0.16 eV) off on average, mostly too small, which passes our bar of 25%. LAK's and HSE06's were 12% off. In amorphous InGaZnO₄, ZnGa₂O₄ and ZnAl₂O₄, seven separations of O 1s from a metal's line, less the same in that metal's own oxide, were 92% (0.23 eV) off in r²SCAN, which misses that bar, though the sources themselves scatter by 0.1 to 0.3 eV. The shifts of metal–metal bonds in GaSe and InSe had the right sign and were 33% too small, but are too few for a test. No shift at a vacancy or a hydride was checked.", "series": "XPS shifts: added H atoms in amorphous In–Ga–Zn oxide (In:Ga:Zn = 1:1:4)", "cell": {"name": "cell 4, site 133", "atoms_with_no_defect": "In12 Ga12 Zn48 O84", "side_Å": 12.52, "film's_density_g/cm³": 5.7}, "charge": "+1", "hydrogen_is": "a hydroxyl", "atoms_within_4_Å_of_the_defect_or_described_below,_by_their_numbers_in_this_cell,_xyz_in_Å": "H 156: 0.00 0.00 0.00; O 99: 0.65 -0.57 -0.51; O 139: -1.03 0.83 0.97; Zn 62: 2.33 0.05 0.44; Zn 67: -1.29 1.92 -0.62; Zn 33: -0.44 -2.33 -0.70; O 143: 1.61 1.81 0.93; Zn 54: 0.97 -0.41 -2.47; Zn 63: -2.43 -0.45 1.32; O 133: -2.12 -2.06 0.37; In 1: -0.05 1.37 2.74; O 74: -0.71 -1.34 -2.81; O 94: -1.91 1.37 -2.45; In 8: 1.99 2.56 -1.15; In 3: 1.12 -2.19 2.42; O 77: 2.80 -1.42 1.47; O 137: 1.20 1.52 -2.98; O 106: 0.30 -3.43 0.96; O 141: 0.02 3.48 -0.87; O 151: 0.81 -0.45 3.49; O 150: 3.42 0.90 -1.08; O 81: 1.02 -3.36 -1.69", "atoms": [{"line": "O 1s of atom 99", "is": "a hydroxyl's O", "neighbours_(and_how_many_O_each_metal_has)": "Zn at 2.00 Å (4 O), Zn at 2.03 Å (4 O), Zn at 2.08 Å (6 O); H at 1.002 Å", "from_the_defect_Å": 1.0, "in_the_perfect_film": "Zn at 1.96 Å (4 O), Zn at 1.98 Å (4 O), Zn at 2.02 Å (4 O), Zn at 2.07 Å (5 O)", "moved_from_there_Å": 0.58, "initial-state_shift_in_r²SCAN_eV": 0.25, "of_which_the_change_from_the_perfect_film_eV": 0.55, "shift_with_the_hole_eV": {"r²SCAN": 0.87, "LAK": 0.98, "HSE06": 0.86}}, {"line": "Zn 2p of atom 33", "is": "the most changed metal within 4 Å", "neighbours": "O at 2.02, 2.04, 2.08, 2.13, 2.35 and 2.36 Å; nearest metal Zn at 2.71 Å", "from_the_defect_Å": 2.47, "in_the_perfect_film": "O at 2.02, 2.03, 2.04 and 2.11 Å; nearest metal Zn at 2.86 Å", "moved_from_there_Å": 0.33, "initial-state_shift_in_r²SCAN_eV": -0.53, "of_which_the_change_from_the_perfect_film_eV": -0.32, "shift_with_the_hole_eV": {"r²SCAN": -0.34, "LAK": -0.29, "HSE06": -0.4}}], "other_atoms_within_4_Å": {"columns": "the atom (and its neighbours), its distance from the defect in Å, its initial-state shift in r²SCAN, and the change in that from the perfect film, in eV", "rows": ["O 139 (InZn2, was InZn3) 1.64 -0.24 0.05", "Zn 62 (4 O) 2.37 -0.21 0.10", "Zn 67 (4 O, was 5 O) 2.40 0.35 0.09", "O 143 (In2GaZn) 2.59 -0.36 -0.01", "Zn 54 (4 O) 2.69 0.04 0.21", "Zn 63 (4 O) 2.80 -0.31 -0.13", "O 133 (Zn4) 2.98 -0.29 -0.14", "In 1 (6 O) 3.07 0.16 0.23", "O 74 (GaZn3, was GaZn2) 3.20 -0.15 0.30", "O 94 (GaZn3) 3.40 0.35 0.06", "In 8 (6 O) 3.44 0.37 0.00", "In 3 (5 O) 3.45 -0.47 -0.11", "O 77 (InZn2) 3.47 -0.69 -0.04", "O 137 (InZn3) 3.55 0.42 0.15", "O 106 (InZn3) 3.58 -0.36 -0.06", "O 141 (In3Zn) 3.59 0.41 0.21", "O 151 (In2Zn) 3.61 -0.33 -0.16", "O 150 (InZn3) 3.70 0.17 -0.01", "O 81 (Zn4) 3.90 -0.77 -0.19"]}, "initial-state_shifts_in_r²SCAN_of_the_cell's_83_O_other_than_a_hydroxyl's": {"mean_change_from_the_perfect_film_of_the_12_within_4_Å_eV": 0.01, "greatest_eV": {"here": 1.43, "at_the_same_sites_in_the_perfect_film": 1.42}, "number_over_+0.8_eV": {"here": 2, "at_the_same_sites_in_the_perfect_film": 3}}, "rough_addition_to_the_shifts_beside_the_defect_if_it_were_alone,_with_no_background_or_free_carriers,_as_a_point_charge_in_the_film's_calculated_static_permittivity_eV": 0.22, "mean_seconds_for_one_hole_on_16_vCPUs,_with_the_last_two_starting_from_r²SCAN's_orbitals": {"the start in PBEsol": 178, "r²SCAN": 282, "LAK": 308, "HSE06": 2167}, "run_times": ["r²SCAN ground state, with core levels and field gradients, in VASP, 2 runs (156 to 157 atoms): 489 to 666 s each on 16 vCPUs (AMD EPYC, Intel Xeon).", "single points with a core hole in r²SCAN, then LAK, then HSE06, in VASP, 2 runs (157 atoms): 2,406 to 3,467 s each on 16 vCPUs (AMD EPYC).", "LAK ground state, with core levels and field gradients, in VASP (157 atoms): 726 s on 16 vCPUs (AMD EPYC).", "HSE06 ground state, with core levels and field gradients, in VASP (157 atoms): 3,189 s on 16 vCPUs (AMD EPYC)."]}